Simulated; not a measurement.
{"formula": "Mg3Ag3In2", "space_group": "Pmmn", "property": "relaxed structure and formation energy", "method": {"name": "r²SCAN", "program": "dft", "known_error": "On alloys and other crystals with few anions or none in our tests, it missed measured formation enthalpies by 0.05 eV per atom and volumes by 1.5% on average. Its competing phases and elements may have used any of our builds. Put on one zero, their energies agreed within 0.13 meV per atom in nine of ten, but about one magnetic run in fifty ended in another state."}, "notes": ["A learned potential took the relaxation's first steps, and DFT finished it. No distortion of lower symmetry was looked for, except any that an order of spins or orbitals brings, so the crystal may be unstable against one.", "The hull is built from a list of measured and predicted phases of these elements, in the same method. Most of those were relaxed by a learned potential and then loosely by DFT, which in a few left the potential's cell as it was.", "In our tests the cohesive energies of 22 transition metals missed by 0.4 eV per atom on average, and a compound carries its elements' errors in proportion.", "The states at the Fermi level are averaged over about 0.1 eV.", "A label such as Mg1 counts that element's sites, in the structure's order.", "The formation energy is relative to hcp Mg, fcc Ag and tetragonal In.", "Our list of phases has no other structure of this formula, so none was compared."], "structure": {"origin_choice": 2, "cell": {"a": 4.88, "b": 12.278, "c": 5.195}, "sites": [["Mg", "2a", 0.25, 0.25, 0.1613], ["Mg", "4e", 0.25, 0.6197, 0.6755], ["Ag", "2b", 0.25, 0.75, 0.147], ["Ag", "4e", 0.25, 0.0016, 0.1655], ["In", "4e", 0.25, 0.1231, 0.6709]], "relaxed_in": "r²SCAN", "before_relaxation": {"source": "a calculated one from the Alexandria database", "space_group": "Pmmn", "origin_choice": 2, "cell": {"a": 4.967, "b": 12.379, "c": 5.204}, "sites": [["Mg", "2a", 0.25, 0.25, 0.1581], ["Mg", "4e", 0.25, 0.6217, 0.6788], ["Ag", "2b", 0.25, 0.75, 0.1545], ["Ag", "4e", 0.25, 0.0011, 0.1671], ["In", "4e", 0.25, 0.1218, 0.6676]]}}, "values": {"formation_energy_eV_per_atom": -0.135, "energy_above_hull_meV_per_atom": 37, "cohesive_energy_eV_per_atom": 2.45, "band_gap_eV": 0.0, "states_at_fermi_level_per_eV_per_atom": 0.22, "unenhanced_sommerfeld_coefficient_mJ_per_K2_per_mol_of_atoms": 0.52, "density_g_per_cm3": 6.68, "volume_Å3_per_atom": 19.46, "magnetic_order": "none", "dimensions_of_bonding": 3, "is_polar": false, "nearest_neighbours_Å": {"Mg–Ag": 2.92, "Ag–In": 2.97}, "neighbours": {"Mg1": "4 Ag (2 at 2.92 and 2 at 3.05 Å), 4 In (2 at 2.99 and 2 at 3.07 Å) and 4 Mg at 3.04 Å [anticuboctahedron]", "Mg2": "6 Ag at 2.93 to 3.18 Å, 3 In (1 at 2.98 and 2 at 3.03 Å) and 3 Mg (2 at 3.04 and 1 at 3.20 Å) [anticuboctahedron]", "Ag1": "6 Mg (2 at 2.92, 2 at 2.93 and 2 at 3.18 Å), 4 In at 3.05 Å and 2 Ag at 3.09 Å [anticuboctahedron]", "Ag2": "5 Mg at 2.95 to 3.05 Å, 4 In (1 at 2.97, 2 at 3.00 and 1 at 3.02 Å) and 3 Ag (2 at 2.99 and 1 at 3.09 Å) [anticuboctahedron]", "In": "6 Ag at 2.97 to 3.05 Å, 5 Mg at 2.98 to 3.07 Å and 1 In at 3.12 Å [anticuboctahedron]"}, "lowest_mixture_of_other_formulas": [{"formula": "MgAgIn", "space_group": "P-62m", "share_of_atoms": 0.562, "formation_energy_eV_per_atom": -0.159, "structure_is_from": "Alexandria"}, {"formula": "Mg5Ag6In", "space_group": "Immm", "share_of_atoms": 0.375, "formation_energy_eV_per_atom": -0.198, "structure_is_from": "Alexandria"}, {"formula": "MgIn", "space_group": "P4/mmm", "share_of_atoms": 0.062, "formation_energy_eV_per_atom": -0.136, "structure_is_from": "the Materials Project"}], "energy_above_that_mixture_meV_per_atom": 37}, "notes_on_the_results": {"notes": ["No lower state came from starting with parallel spins."]}, "run_times": {"relaxation_and_ground_state": ["The learned potential PET-MAD, first guess at the structure, which DFT may not use (16 atoms): 10 s on 4 vCPUs (Intel Xeon).", "r²SCAN single point, 2 runs (16 atoms): 14 s (100 k-points, light settings) and 24 s (32 k-points, spin-polarised) on 4 vCPUs (Intel Xeon).", "r²SCAN single point, 3 runs (16 atoms): from 9 s to 20 s (both of those: 100 k-points, spin-polarised, light settings) on 16 vCPUs (Intel Xeon), summing to 44 s.", "r²SCAN relaxation, 2 runs (16 atoms): 17 s (288 k-points, 4 steps) and 32 s (144 k-points, 6 steps) on 16 vCPUs (Intel Xeon).", "r²SCAN single point with band energies (16 atoms, 168 k-points, bands at 152 k-points): 31 s on 16 vCPUs (Intel Xeon).", "Together these used 36 vCPU-minutes."]}}